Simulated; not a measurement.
{"formula": "Sc4CoPd3", "space_group": "P4/mmm", "property": "electric field gradients and quadrupole couplings", "method": {"name": "r²SCAN", "program": "our DFT code", "known_error": "In our tests on 74 crystals, none a known magnet or with a U, 83 quadrupole couplings lay typically 10% from the measured ones, but small ones can be far off, and in four salts with nearly degenerate d orbitals Fe's Mössbauer splittings were mostly 1.6 to 3 times too large."}, "notes": ["The gradients are for atoms at rest. Vzz is the tensor's principal value of largest size. A coupling is the size of eQVzz/h, for the isotope's tabulated quadrupole moment Q (Stone, IAEA, INDC(NDS)-0833, 2021). A site's number counts its element's sites in the structure's order.", "The gradients are those of the magnetic state, whose order, uneven filling of the orbitals or slight distortion can give a site a gradient or an asymmetry that the structure's symmetry forbids. Where it makes a site's atoms differ, the largest is given. An NQR line leaves out the hyperfine field of that order, which would split it.", "The remaining notes are on the crystal's structure and ground state.", "r²SCAN puts the magnetic metals Cr, Fe and Co too low in energy beside many of their compounds, so one that has been made can seem unstable, most of all where that element is among its competing phases.", "r²SCAN can give a metal moments that are too large, or that the real one lacks, and can choose the wrong order."], "caution": "Some of these results are doubtful; see the notes after them.", "values": {"sites": {"Sc1": {"Vzz_1e21_V_per_m2": 0.19, "asymmetry": 0.0, "Vzz_axis": "along c (towards a neighbouring Sc)", "isotope": "45Sc", "quadrupole_coupling_size_MHz": 1.02, "highest_NQR_line_MHz": 0.219}, "Sc2": {"Vzz_1e21_V_per_m2": 0.41, "asymmetry": 0.0, "Vzz_axis": "along c", "isotope": "45Sc", "quadrupole_coupling_size_MHz": 2.2, "highest_NQR_line_MHz": 0.472}, "Co": {"Vzz_1e21_V_per_m2": 1.6, "asymmetry": 0.0, "isotope": "59Co", "quadrupole_coupling_size_MHz": 16.3, "highest_NQR_line_MHz": 3.49}, "Pd1": {"Vzz_1e21_V_per_m2": null}, "Pd2": {"Vzz_1e21_V_per_m2": -1.92, "asymmetry": 0.0, "isotope": "105Pd", "quadrupole_coupling_size_MHz": 30.7, "highest_NQR_line_MHz": 9.2}}}, "structure": {"cell": {"a": 3.265, "c": 13.005}, "sites": [["Sc", "2g", 0, 0, 0.1166], ["Sc", "2g", 0, 0, 0.3723], ["Co", "1c", 0.5, 0.5, 0], ["Pd", "1d", 0.5, 0.5, 0.5], ["Pd", "2h", 0.5, 0.5, 0.2487]], "relaxed_in": "r²SCAN", "starting_structure": "a calculated one from the Alexandria database"}, "ground_state": {"method": "r²SCAN", "program": "our DFT code", "energy_above_hull_meV_per_atom": 7, "magnetic_order": "antiferromagnetic"}, "notes_on_the_results": {"notes": ["In 10²¹ V/m², Vzz comes out as −1.16 (asymmetry 0.00) at Pd1. That isn't given as a value, since it changes much with the k-points.", "At Sc1, a coarser mesh of k-points changes the gradient by 13%.", "The gradient at Pd2 is what is left of large parts that cancel. In our repeats of gradients over 0.3 × 10²¹ V/m² that passed our other checks, our DFT code's and VASP's sizes differed by over a quarter at 3 of 36 sites of Pd and 12 of 55 of Pt.", "At Co and Pd2, a coarser mesh of k-points may change the gradient by up to a quarter, or by 0.04 × 10²¹ V/m² where it is small."]}, "run_times": {"this_property": ["Our DFT code, r²SCAN single point with electric field gradients, 2 runs (16 atoms, spin-polarised): 51 s (324 k-points) and 60 s (784 k-points) on 16 vCPUs (AMD EPYC)."]}}